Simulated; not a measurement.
{"formula": "Pd8CuAs2", "space_group": "Cm", "property": "orbital make-up of the electronic states", "method": {"name": "r²SCAN, with Löwdin's projections of the states", "program": "our DFT code", "known_error": "In our tests on 61 crystals, our DFT code and VASP agreed within 0.05 eV on a centre and 1 point on a share nine times in ten, but another choice of orbitals often changes a share by 10 to 60% of itself, and typically moves a centre by 0.1 eV, or by 0.3 for an early metal's d and 0.7 for a metal's p."}, "notes": ["Our DFT code projects the states on free atoms' orbitals, made orthogonal by Löwdin's method, and our own script averages over energy, so counts and shares are approximate.", "A shell's centre is the mean energy of the middle 80% of its filled states, over all its element's atoms, and its marks are the means around their 10% and 90% points. Its count includes its share of the bonds, so a formally empty shell has one too.", "Energies are from the Fermi level, and states are counted down to −12 eV, or −17 for As 4s and As 4p. A shell may have gaps between its marks, so its centre is a mean and needn't be a level. Weight in a distant band can pull a mark far out, and the centre too.", "Densities of states are of both spins, and are converged to about 5%, except beside narrow peaks and in dips. Those at the Fermi level are averaged over about 0.1 eV, so beside a steep edge they take in its tail.", "The rest of the states lies in shells that aren't named, such as most elements' outer s, or in no orbital, as between the atoms. Most metals' empty p shells aren't projected on, so their neighbours' counts and shares take in part of that weight."], "structure": {"cell": {"a": 6.95, "b": 12.671, "c": 4.688, "beta": 126.19}, "sites": [["Pd", "2a", 0, 0, 0], ["Pd", "2a", 0.2319, 0, 0.7151], ["Pd", "4b", 0.1075, 0.3854, 0.7724], ["Pd", "4b", 0.39, 0.1936, 0.0719], ["Pd", "4b", 0.4004, 0.3306, 0.5483], ["Cu", "2a", 0.6422, 0, 0.3066], ["As", "4b", 0.1783, 0.16, 0.359]], "relaxed_in": "r²SCAN", "starting_structure": "a calculated one from the Alexandria database"}, "values": {"filled_shells": {"Pd 4d": {"electrons_per_atom": 9.3, "centre_eV": -2.84, "lower_mark_eV": -5.0, "upper_mark_eV": -1.0}, "Cu 3d": {"electrons_per_atom": 9.8, "centre_eV": -1.91, "lower_mark_eV": -3.5, "upper_mark_eV": -0.9}, "As 4s": {"electrons_per_atom": 1.6, "centre_eV": -12.14, "lower_mark_eV": -12.9, "upper_mark_eV": -4.5}, "As 4p": {"electrons_per_atom": 3.3, "centre_eV": -5.06, "lower_mark_eV": -6.5, "upper_mark_eV": -1.2}}, "states_at_the_fermi_level_per_eV_per_atom": 0.44, "mean_states_per_eV_per_atom_in_ranges_from_the_fermi_level": {"−1.5 to 0 eV": 1.3, "−0.3 to 0 eV": 0.46, "0 to 0.3 eV": 0.46, "0 to 1.5 eV": 0.36}, "shares_at_the_fermi_level_percent": {"Pd 4d": 56, "As 4p": 17, "Cu 3d": 5, "As 4s": 4, "the rest": 18}, "states_at_the_fermi_level_per_eV_per_atom_of_its_element": {"Pd 4d": 0.34, "Cu 3d": 0.25, "As 4s": 0.089, "As 4p": 0.42}}, "ground_state": {"method": "r²SCAN", "program": "our DFT code", "energy_above_hull_meV_per_atom": 48, "magnetic_order": "none"}, "notes_on_the_results": {"notes": ["Within 1.5 eV of the Fermi level the density of states, per eV and atom and averaged over about 0.1 eV, is highest (2.06) at −1.30 eV. Within 1.5 eV of the Fermi level it is lowest (0.27) at +0.85 eV."]}, "run_times": {"this_property": ["Our DFT code, r²SCAN single point with density of states (11 atoms, 8×8×8 k-mesh, 15×15×15 k-mesh for the density of states): 1.9 min on 16 vCPUs (AMD EPYC)."]}}